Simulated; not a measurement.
{"fragment": "CHCC(O)O", "formula": "C3HO2", "face": "Ir(100)", "about": "Part of a network of reactions for the thermal atomic layer deposition of Ir on itself. The slab was cut from the crystal at rev-vdW-DF2's lattice (a = 3.859 Å), and is 7.7 Å thick, with its lowest 60% of atoms held. In rev-vdW-DF2 its surface energy is 22% above that of the lowest face that was tried, (111). In rev-vdW-DF2's tests of this slab with Cl, CO and an adatom, a finer k-mesh than the energies' moved an energy of adsorption by up to 0.009 eV (0.5%), a wider cell (where the site was the same) by 0.02 eV (0.9%), and more held layers by 0.06 eV (3.3%), where the percentages are of those energies' mean size. This face is as it was cut. A real clean Ir(100) takes on a denser, nearly hexagonal top layer, which many adsorbates undo, and which wasn't calculated.", "method": "Plane-wave PAW DFT. rev-vdW-DF2 made the structures and vibrations, from starts that learned potentials proposed, and r²SCAN+rVV10, optB88-vdW and RPBE are single points on those structures. optB88-vdW is close kin to rev-vdW-DF2, so their agreement shows little, and RPBE has no dispersion, so it binds large fragments too weakly. A star marks what is adsorbed. Each fragment is alone in its cell on a clean face, where a film that grows is crowded and rough. Energies are electronic, with no zero-point energy unless they say so. The slab is Ir80, with its lowest 48 atoms held, in a cell of 1.19 nm² by 25 Å, with a dipole correction. Its k-mesh is 2×2 shifted for structures and 3×3 shifted for energies, which are extrapolated from a Gaussian smearing of 0.2 eV. Each energy had a search for lower electronic states. rev-vdW-DF2's also tested for a magnet, and the other methods have spin only where it found one. Free molecules and solids were relaxed in rev-vdW-DF2 too, in cells and meshes of their own, and each method has one cutoff for them and the slab. Atoms count as bonded within 1.22 times the sum of their covalent radii plus 0.1 Å, and hollows of different stacking aren't told apart. Wavenumbers are with the slab held still, so by the reduced mass the stretch of a bond to one of its atoms is too low, by up to about half where that atom is much the lighter.", "search": "The learned potential PET-MAD relaxed 112 starts, which were made by docking it at random sites. It then tried 96 changes to the lowest. Another learned potential relaxed 144 more starts. DFT relaxed 5 of the proposed structures.", "known_errors": ["Against 9 binding energies of H, O and small molecules on Ru, Rh and Ir, derived from measurements, the mean absolute error was 0.33 eV (29% of the mean size) in rev-vdW-DF2, 0.49 (43%) in r²SCAN+rVV10, 0.33 (29%) in optB88-vdW and 0.29 (25%) in RPBE. In rev-vdW-DF2, all of them were too strong. RPBE's error is mostly that of NH₃ and two alkanes, which it binds too weakly or not at all. In rev-vdW-DF2, 7 differences between them of over 0.2 eV (0.61 on average) were 25% off, and 100% had the right sign. So rev-vdW-DF2 missed our pass mark (0.2 eV and 25%, with differences under 50% off and 85% right in sign). Trends between faces are barely tested. No measured case had a halogen, a precursor or a large ligand, or was on Mo or a compound.", "A random 75 early fragments were searched again, about three times as hard and from another seed. In rev-vdW-DF2 that found a state over 0.1 eV lower (3% of a mean formation energy) in 6 of them, by at most 0.8 eV. The larger ones among them had had about 50 to 65 starts on PET-MAD, where later ones have 112."], "first_starts_that_became_something_else_on_PET-MAD": {"CCC(O)O* + H*": 1}, "formation_energy_eV": {"reaction": "3 CH4(g) + 2 H2O(g) → CHCC(O)O* + 7.5 H2(g)", "rev-vdW-DF2": 3.59, "r²SCAN+rVV10": 3.94, "optB88-vdW": 3.57, "RPBE": 5.07, "range": "1.50 eV, 37% of their mean size (0.37 eV without RPBE)", "signs": "agree"}, "in_rev-vdW-DF2": {"bonded": "C to 2 Ir (×2); O to 2 Ir", "bonds_to_the_slab_Å": {"C1–Ir(s)": [2.1, 2.15], "C3–Ir(s)": [2.07, 2.08], "O6–Ir(s)": [2.12, 2.24]}, "own_bonds_Å": {"C1–H2": 1.1, "C1–C3": 1.45, "C3–C4": 1.5, "C4–O5": 1.2, "C4–O6": 1.41}, "bader_charge_e": -0.87, "bader_charges_e": {"C1": -0.22, "H2": 0.09, "C3": -0.24, "C4": 1.5, "O5": -1.07, "O6": -0.92}, "work_function_eV": {"clean": 5.81, "with_it": 6.06}, "d_band_centre_of_the_bonded_atoms_when_clean_eV": -2.02, "largest_move_of_a_slab_atom_Å": 0.12, "wavenumbers_cm-1": "71 139 210 290 328 332 393 533 562 642 665 759 799 888 1077 1187 1767 3004", "poses_and_their_eV_above_it_on_the_structures_mesh": [["C to 2 Ir (×2); O to 2 Ir", 0.0], ["C to 2 Ir (×2); O to 2 Ir", 0.03], ["C to 2 Ir (×2); O to 1 Ir", 0.17]], "structure_Å": "C1 0.00 0.00 1.56; H2 -0.50 0.02 2.54; C3 1.45 0.03 1.47; C4 2.55 0.41 2.42; O5 2.79 0.07 3.54; O6 3.30 1.38 1.72; Ir(s) -0.70 -1.31 0.07; Ir(s) -0.72 1.38 0.08; Ir(s) 2.03 -1.35 0.04; Ir(s) 1.98 1.50 0.07; Ir(s) 4.82 1.40 0.08"}, "run_times": ["a search for a fragment's poses with the learned potential PET-MAD (86 atoms): 671 s on 16 vCPUs (AMD EPYC).", "relaxations with a learned potential, and not DFT (86 atoms): 20 s on one shared H100.", "rev-vdW-DF2 relaxation of a slab, 6 runs (80 to 86 atoms): 58 to 275 s each on 16 vCPUs (AMD EPYC, Intel Xeon).", "rev-vdW-DF2 single point on a slab, with a search for lower electronic states, 3 runs (80 to 86 atoms): 29 to 641 s each on 16 vCPUs (AMD EPYC).", "r²SCAN+rVV10 single point on a slab, with a search for lower electronic states, 2 runs (80 to 86 atoms): 193 to 194 s each on 16 vCPUs (AMD EPYC).", "optB88-vdW single point on a slab, with a search for lower electronic states, 2 runs (80 to 86 atoms): 49 to 102 s each on 16 vCPUs (AMD EPYC).", "RPBE single point on a slab, with a search for lower electronic states, 2 runs (80 to 86 atoms): 56 to 104 s each on 16 vCPUs (AMD EPYC, Intel Xeon).", "rev-vdW-DF2 force constants of an adsorbate by finite differences in the DFT code (86 atoms): 821 s on 16 vCPUs (AMD EPYC)."]}